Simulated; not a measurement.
{"formula": "HfTi3Nb", "space_group": "P-1", "property": "Bader charges", "method": {"name": "r²SCAN, with Bader's analysis of the density", "program": "our DFT code", "known_error": "In our tests on over 100 crystals, our DFT code's and VASP's mean charges of an element differed by 0.01 e in the median, and by about 0.3 e at most, in perchlorates, where our DFT code's match a calculation with all the electrons."}, "notes": ["Sites are numbered by element in the order of the structure's list, and are given only where an element's atoms differ by 0.05 e or more.", "A Bader charge is not an oxidation state: in a salt it's usually smaller, and in an alloy it also counts how the atoms share the space.", "Our own script averages the atoms' charges, and gives any maximum of the density on a bond between two like atoms of a non-metal or metalloid to those atoms.", "Electrons between the atoms, as in an electride, count as an atom's unless the density has a maximum there.", "The values leave out spin–orbit coupling."], "structure": {"cell": {"a": 2.932, "b": 5.644, "c": 11.656, "alpha": 81.25, "beta": 84.94, "gamma": 75.94}, "sites": [["Hf", "2i", 0.0674, 0.0225, 0.3041], ["Ti", "2i", 0.1949, 0.1516, 0.9104], ["Ti", "2i", 0.2254, 0.449, 0.7018], ["Ti", "2i", 0.3584, 0.2736, 0.4901], ["Nb", "2i", 0.4105, 0.359, 0.0992]], "relaxed_in": "r²SCAN", "starting_structure": "a calculated one from the Alexandria database"}, "values": {"mean_charges_e": {"Hf": -0.13, "Ti": 0.29, "Nb": -0.74}, "charges_of_unlike_sites_e": {"Ti1": 0.6, "Ti2": -0.09, "Ti3": 0.36}, "mean_basin_volumes_Å3": {"Hf": 22.0, "Ti": 15.8, "Nb": 22.8}}, "ground_state": {"method": "r²SCAN", "program": "our DFT code", "energy_above_hull_meV_per_atom": 81, "magnetic_order": "none"}, "run_times": {"this_property": ["Our DFT code, r²SCAN single point with Bader charges (10 atoms, 504 k-points): 37 s on 16 vCPUs (Intel Xeon)."]}}